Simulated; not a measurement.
{"formula": "Sr2ZnS3", "space_group": "Pnma", "property": "spin–orbit splittings at the band edges", "method": {"name": "r²SCAN with spin–orbit coupling", "program": "dft", "known_error": "In our tests on 11 semiconductors with no atom heavier than tellurium, r²SCAN's split-off energies were typically 5% under the measured ones (in Carrier and Wei, arXiv:cond-mat/0403409), while its gaps are usually too narrow, and its spin splittings have had only one test against measurement (Sakano et al., arXiv:1205.3005)."}, "notes": ["The bands, and so the gap, were made self-consistent with spin–orbit coupling, with no atom moved.", "The crystal has an inversion, which with time reversal keeps every level twofold, so no band's spins are split.", "The remaining notes are on the crystal's structure and ground state.", "The gap in r²SCAN is typically 20 to 30% too narrow, by our tests."], "values": {"r²SCAN_gap_without_the_coupling_eV": 2.8, "r²SCAN_gap_with_the_coupling_eV": 2.78, "valence_top_at": "Γ", "conduction_bottom_at": "Γ", "valence_spin_splitting_meV": 0, "valence_spin_splitting_coefficient_α_eV_Å": 0, "conduction_spin_splitting_meV": 0, "conduction_spin_splitting_coefficient_α_eV_Å": 0}, "structure": {"cell": {"a": 8.481, "b": 4.072, "c": 16.438}, "sites": [["Sr", "4c", 0.0804, 0.25, 0.2149], ["Sr", "4c", 0.2424, 0.25, 0.9579], ["Zn", "4c", 0.128, 0.25, 0.6338], ["S", "4c", 0.0061, 0.25, 0.4006], ["S", "4c", 0.1812, 0.25, 0.7737], ["S", "4c", 0.3737, 0.25, 0.5719]], "relaxed_in": "r²SCAN", "starting_structure": "a calculated one from the Materials Project"}, "ground_state": {"method": "r²SCAN", "program": "dft", "energy_above_hull_meV_per_atom": 36, "magnetic_order": "none"}, "notes_on_the_results": {"notes": ["Without the coupling, neither edge is a threefold level that lies clear of the other bands, so no split-off energy is given."]}, "run_times": {"this_property": ["r²SCAN+SOC single point with band energies (24 atoms, 16 k-points, with a search for the band edges over many further k-points): 24 s on 16 vCPUs (AMD EPYC)."]}}